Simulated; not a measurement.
{"formula": "MnFeGe", "space_group": "P-62m", "property": "magnetocrystalline anisotropy and orbital moments", "method": {"name": "r²SCAN with spin–orbit coupling, in the projected form, by second variation, summed by tetrahedra, without the spins' canting", "program": "dft", "known_error": "On 20 ferromagnetic metals in our tests, given their measured structures and orders, it had the measured easy direction for 16 and the anisotropy constant within a factor of two for 10, but another order can reverse its sign. r²SCAN has no unique form for spins that can tilt. On 60 random magnets with small cells, in the DFT code but with smearing, older PAW data and coarser k-meshes, the spin–orbit part in its multicollinear form, which we trust less, differed from the projected form's by a median of 21%, and had the other sign for 6."}, "notes": ["The anisotropy field is 2K/M, the magnetic hardness is √(K/μ₀M²), and the bound on the energy product is for a coercivity as large as that field.", "The anisotropy is for 0 K, and includes the dipolar energy. We haven't tested the orbital moments against measurements.", "An element's sites are numbered as they come in the structure.", "The remaining notes are on the crystal's structure and ground state.", "r²SCAN puts the magnetic metals Cr, Fe and Co too low in energy beside many of their compounds, so one that has been made can seem unstable, most of all where that element is among its competing phases.", "r²SCAN can give a metal moments that are too large, or that the real one lacks, and can choose the wrong order.", "r²SCAN's large moments on Mn made several metals' volumes over 5% too large in our tests."], "caution": "The crystal's structure or ground state is in some doubt; see the notes after the results.", "structure": {"cell": {"a": 6.561, "c": 3.167}, "sites": [["Mn", "3f", 0.388, 0, 0], ["Fe", "3g", 0.73, 0, 0.5], ["Ge", "1a", 0, 0, 0], ["Ge", "2d", "1/3", "2/3", 0.5]], "relaxed_in": "r²SCAN", "starting_structure": "a calculated one from the Alexandria database"}, "values": {"anisotropy_constant_MJ_per_m3": 4.13, "anisotropy_energy_meV_per_magnetic_atom": 0.51, "easy_axis": "c", "direction_is_clear_of_the_k_point_error": true, "anisotropy_field_T": 6.7, "magnetic_hardness_parameter": 1.48, "bound_on_the_energy_product_kJ_per_m3": 473, "spin_magnetisation_T": 1.54, "orbital_moments_μB": {"spins along c": {"Mn": 0.03, "Fe": 0.113}, "spins along a": {"Mn": 0.017, "Fe": 0.064}}}, "ground_state": {"method": "r²SCAN", "program": "dft", "energy_above_hull_meV_per_atom": 31, "magnetic_order": "ferromagnetic"}, "notes_on_the_results": {"notes": ["Spin–orbit coupling is added to the collinear state by second variation. In r²SCAN the spin moments within atomic spheres are Mn 3.33, Fe 2.14, Ge1 −0.12, Ge2 −0.14 μB. The magnetic atoms are taken to be those of Mn and Fe.", "The easy axis is c. Spins at right angles to it, along a, cost 0.51 meV per magnetic atom more, so K = 4.13 MJ/m³, to within about 0.27 from the k-points and how they are summed.", "In meV per magnetic atom, the energy along a less that along c is made of +0.43 from spin–orbit coupling in second variation with smearing, +0.07 from removing the smearing and +0.01 from the dipolar fields between the atoms (without a sample's shape). Half the change in each element's spin–orbit energy is Mn +0.05, Fe +0.37, Ge +0.01. That splits what two elements cause together equally between them, and would add up to the first part if second order were exact.", "Orbital moments are means over a site's atoms, projected on orthogonalised (Löwdin) atomic orbitals, in second variation, and positive where parallel to the atom's spin.", "The dipolar part is summed over the spin density of the run without spin–orbit coupling. It leaves out each atom's field on itself, taking an atom to be all the points that lie nearest to it.", "In its projected form, r²SCAN sees the spin density only along the direction that is being tested, so a tilt of the spins away from that direction has no exchange field. Symmetry lets the spins cant when they lie along some of these directions. The projected form leaves out the energy of that canting, which can exceed the whole anisotropy, and reverse its sign.", "The finest k-mesh has 11,664 points. The directions' energies are summed on it by tetrahedra, which have no smearing but converge more slowly with the k-mesh. The density, the spin and orbital moments and the elements' shares have a Gaussian smearing of 0.1 eV. The PAW data and the cutoff, of 561 eV, are the defaults of the DFT code.", "The remaining notes are on the crystal's structure and ground state.", "The crystal lies 31 meV per atom above another structure of this formula, one built by analogy with a form of MnNiGe, in space group Pnma."]}, "run_times": {"this_property": ["r²SCAN single point (9 atoms, 432 k-points, spin-polarised): 35 s on 4 vCPUs (Intel Xeon).", "NumPy and SciPy, dipolar sum over the spin density: 5 s on 4 vCPUs (Intel Xeon).", "r²SCAN single point with force-theorem magnetic anisotropy, continued from the converged state, 2 runs (9 atoms, 432 k-points, spin-polarised): 4.5 min (3,456-point k-mesh for the non-self-consistent bands) and 8.1 min (11,664-point k-mesh for the non-self-consistent bands) on 4 vCPUs (Intel Xeon).", "Together these used 53 vCPU-minutes."]}}